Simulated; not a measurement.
{"formula": "ThOs4As12", "space_group": "Im-3", "property": "refractive index and optical absorption", "method": {"name": "r²SCAN by independent particles, moved to HSE06's gap, without excitons, local fields, phonons or spin–orbit coupling", "program": "dft", "known_error": "In our tests on 54 crystals with direct gaps over 1.2 eV, it missed the refractive index measured below the gap by 3% on average, while Abbe numbers were about a quarter too high, and absorption near the edge was often only half the measured."}, "notes": ["The onsets share the error of HSE06's gap. In our tests on 13 compounds of Ru, Rh or Os without moments, to which it gave under 2.3 eV, HSE06's gap was always wider than the measured one, by 0.35 eV on average."], "caution": "Some of these results are doubtful; see the notes after them.", "structure": {"cell": {"a": 8.56}, "sites": [["Th", "2a", 0, 0, 0], ["Os", "8c", 0.25, 0.25, 0.25], ["As", "24g", 0, 0.1487, 0.347]], "relaxed_in": "r²SCAN", "starting_structure": "a calculated one from the Materials Project"}, "values": {"refractive_index_at_long_wavelengths": 4.43, "electronic_permittivity": 19.6, "refractive_index_at_589_nm": 4.87, "abbe_number": null, "onset_of_direct_absorption_at_1_per_μm_eV": 1.14, "onset_above_band_gap_eV": 0.43, "onset_of_direct_absorption_at_10_per_μm_eV": 1.67, "direct_absorption_at_589_nm_per_μm": 40, "efficiency_of_an_ideal_solar_cell_0.5_μm_thick_by_direct_absorption_percent": 16.6}, "ground_state": {"method": "r²SCAN", "program": "dft", "energy_above_hull_meV_per_atom": 0, "magnetic_order": "none"}, "notes_on_the_results": {"notes": ["Every transition is moved up by 0.34 eV, which makes the least direct gap 1.13 eV, as in HSE06. The band gap in HSE06 is 0.71 eV, and without phonons nothing is absorbed between the two.", "The transition across r²SCAN's least direct gap, at Γ, is allowed: its Kane energy 2|p|²/m is 1.90 eV, as a mean over polarisations. That is summed over the 3 transitions within about 0.03 eV of the lowest.", "Up to 8 eV, the mean ε₂, smoothed, has peaks of 18 at 2.0 eV and 22 at 3.1 eV.", "Light of 589 nm lies above the direct gap, so the index there is the real part of a complex one, which we haven't tested and which can change fast with the wavelength. The index doesn't rise from 656 nm to 486, where it is 5.82 and 4.93, so it has no Abbe number.", "Sunlight (AM1.5G) offers 60.0 mA/cm² above the band gap of 0.71 eV, of which a film 500 nm thick on a mirror, with no reflection at its front, absorbs 42.4 by direct transitions. With only the radiative loss of a perfect absorber with that gap, a film's efficiency would be 16.6%. With so indirect a gap a real film also absorbs with a phonon's help, as silicon does, and could be far more efficient.", "Spin–orbit coupling, which is left out, narrows the least direct gap by 0.26 eV, and may move the onsets by as much. A solar cell's efficiency could be far from this one.", "The remaining notes are on the crystal's structure and ground state.", "At its size, the gap in r²SCAN is typically 20 to 40% too narrow, by our tests, and can be under half the real one."]}, "run_times": {"this_property": ["HSE06 single point (17 atoms, 4×4×4 k-mesh): 38 s on 16 vCPUs (AMD EPYC).", "r²SCAN single point with independent-particle optics, 2 runs (17 atoms, 5×5×5 k-mesh): 25 s (1 k-point for the optics, 56 empty bands) and 7.1 min (94 empty bands) on 4 vCPUs (AMD EPYC).", "Together these used 40 vCPU-minutes."]}}